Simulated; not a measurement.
{"formula": "Ga3O3(PO4)", "space_group": "R3m", "property": "lattice thermal conductivity", "of": {"temperature_K": 300}, "method": {"name": "the phonons' Boltzmann equation with three-phonon, four-phonon and isotope scattering, and wave-like tunnelling between branches, on forces from r²SCAN", "program": "The DFT code, phono3py 4.13 and FourPhonon 1.3, with our own scripts for the force constants", "known_error": "In our test of r²SCAN near 300 K on 44 crystals that are bonded in three dimensions, it lay typically 13% above single crystals' measured values and 50% above polycrystals', and one in ten was off by a factor of 2."}, "notes": ["The conductivity is a mean over directions, for the perfect lattice as it is at 0 K, whether or not that survives to this temperature.", "The force constants were fitted to the forces in 128 randomly displaced supercells, with Born charges found by perturbation theory with r²SCAN.", "The strongest bonds set the cubic forces' share, which says little of a loosely held atom.", "The carriers' medians are weighted by the heat that each mode carries, and that of the free path needn't be the product of the other two. These medians follow whichever modes still carry the heat, so more scattering can raise them.", "Branches are counted from the lowest at each wavevector.", "The phonons' mesh has 1,029 wavevectors, and a listed mode's share of the heat is that of all its equivalent wavevectors together. The modes nearest Γ also stand for the longer waves that the mesh misses, so their shares, and those of the lowest frequencies, depend on the mesh. The four-phonon rates are sampled at random, so the lifetime and share of a mode that is scattered mostly that way can be far off.", "Tunnelling between branches is in the conductivity, and is left out of the shares of the heat and of the medians.", "The grains' walls are taken to scatter every phonon. The values by axis within one grain have the bulk crystal's tunnelling.", "An element's sites are numbered in the order in which the structure lists them.", "Wavevectors q are in the reciprocal axes of the conventional cell.", "The remaining notes are on the crystal's structure and ground state.", "The gap in r²SCAN is typically 20 to 30% too narrow, by our tests."], "values": {"conductivity_W_per_m_K": 6.3, "conductivity_by_axis_W_per_m_K": {"a": 6.5, "b": 6.5, "c": 5.9}, "isotopically_pure_conductivity_W_per_m_K": 6.3, "conductivity_in_100_nm_grains_W_per_m_K": 4.3, "conductivity_by_axis_within_one_100_nm_grain_W_per_m_K": {"a": 4.5, "b": 4.5, "c": 4.1}, "frequency_below_which_heat_is_carried_in_100_nm_grains_cm-1": {"50%": 87, "90%": 230}, "percent_of_heat_by_the_lowest_three_branches_in_100_nm_grains": 70, "lattice_thermal_diffusivity_mm2_per_s": 2.4, "isochoric_heat_capacity_MJ_per_m3_K": 2.57, "heat_carriers": {"median_free_path_nm": 34, "median_speed_km_per_s": 3.4, "median_lifetime_ps": 10, "percent_of_heat_capacity_that_carries_half_the_heat": 0.88}, "frequency_below_which_heat_is_carried_cm-1": {"50%": 73, "90%": 185}, "percent_of_heat_by_frequency_cm-1": {"0 to 50": 22, "50 to 100": 50, "100 to 150": 14, "150 to 200": 5, "200 to 250": 3, "250 to 300": 2, "over 300": 4}, "percent_of_heat_by_branch": {"1": 31, "2": 32, "3": 16, "4": 5, "5": 2, "6": 1, "7 to 33": 12}, "modes_that_carry_the_most_heat": [{"branch": 3, "at": "q = (1/7, 0, 0)", "equivalent_wavevectors": 6, "frequency_cm-1": 50, "speed_km_per_s": 7.2, "lifetime_ps": 20, "percent_of_heat": 6.0}, {"branch": 1, "at": "q = (1/7, 0, 1/7)", "equivalent_wavevectors": 6, "frequency_cm-1": 37, "speed_km_per_s": 3.6, "lifetime_ps": 69, "percent_of_heat": 4.8}, {"branch": 1, "at": "q = (1/7, 0, 0)", "equivalent_wavevectors": 6, "frequency_cm-1": 25, "speed_km_per_s": 3.4, "lifetime_ps": 63, "percent_of_heat": 4.2}, {"branch": 2, "at": "q = (0, 1/7, 1/7)", "equivalent_wavevectors": 6, "frequency_cm-1": 39, "speed_km_per_s": 3.9, "lifetime_ps": 37, "percent_of_heat": 3.0}, {"branch": 3, "at": "q = (1/7, 0, 1/7)", "equivalent_wavevectors": 6, "frequency_cm-1": 72, "speed_km_per_s": 7.0, "lifetime_ps": 11, "percent_of_heat": 2.9}, {"branch": 2, "at": "q = (1/7, 0, 0)", "equivalent_wavevectors": 6, "frequency_cm-1": 26, "speed_km_per_s": 3.9, "lifetime_ps": 32, "percent_of_heat": 2.8}, {"branch": 1, "at": "q = (0, 1/7, 1/7)", "equivalent_wavevectors": 6, "frequency_cm-1": 33, "speed_km_per_s": 3.3, "lifetime_ps": 39, "percent_of_heat": 2.2}, {"branch": 2, "at": "q = (1/7, 1/7, 1/7)", "equivalent_wavevectors": 12, "frequency_cm-1": 53, "speed_km_per_s": 3.8, "lifetime_ps": 17, "percent_of_heat": 2.1}], "heat_capacity_weighted_anharmonic_linewidth_percent_of_frequency": 2.1, "cubic_forces_at_classical_thermal_displacements_percent_of_harmonic": 14, "four_phonon_percent_of_heat_carrying_phonons_scattering": 26, "tunnelling_percent_of_conductivity": 5}, "structure": {"cell": {"a": 7.904, "c": 6.739}, "sites": [["Ga", "9b", 0.1299, 0.8701, 0], ["P", "3a", 0, 0, 0.5894], ["O", "3a", 0, 0, 0.8238], ["O", "9b", 0.207, 0.793, 0.772], ["O", "9b", 0.2265, 0.7735, 0.1965]], "relaxed_in": "r²SCAN", "starting_structure": "a measured one from the Crystallography Open Database"}, "ground_state": {"method": "r²SCAN", "program": "dft", "energy_above_hull_meV_per_atom": 0, "magnetic_order": "none"}, "notes_on_the_results": {"notes": ["The conductivity would be 48% higher without four-phonon scattering, and unchanged in the relaxation-time approximation.", "Our own correction for the longest sound waves, which phono3py's mesh samples poorly, gives 12% of the conductivity.", "Tunnelling isn't calculated again for the mean values without four-phonon scattering, with one isotope of each element and in grains, but is held at 0.34 W/(m K).", "By the fitted force constants, the lowest optical mode at Γ is 68 cm⁻¹, moving the atoms mostly perpendicular to c, with 76% of its kinetic energy on O (70% on O3) and 24% on Ga; and the lowest mode of the waves that double the cell, at q = (1/2, 0, 1/2), is 74 cm⁻¹, moving the atoms mostly perpendicular to c, with 70% of its kinetic energy on O (61% on O3), 18% on Ga and 12% on P.", "A separate calculation of its harmonic spectrum, by frozen waves, found no imaginary mode at its own wavevectors."]}, "run_times": {"this_property": ["Drawing of randomly displaced supercells: 3 s on 4 vCPUs (AMD EPYC).", "r²SCAN single point, 120 runs: from 9 s (33 atoms, 2×2×2 k-mesh) to 41 s (44 atoms, 12 k-points) on 4 vCPUs (AMD EPYC), summing to 40 min.", "r²SCAN single point, 12 runs (55 atoms): from 7 s (9 k-points) to 12 s (12 k-points) on 16 vCPUs (AMD EPYC), summing to 1.9 min.", "r²SCAN DFPT permittivity and Born charges with their ground state (11 atoms, 100 k-points, further k-points of its own for the field's response): 10 s on 16 vCPUs (AMD EPYC).", "phono3py and FourPhonon, phonon Boltzmann transport with three-phonon scattering and randomly sampled four-phonon processes, after a fit of force constants to given forces (11 atoms, 1,029 three-phonon q-points): 3.2 min on 16 vCPUs (AMD EPYC).", "Together these used 4.1 vCPU-hours."]}}